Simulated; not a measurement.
{"reaction": "ScEtCl2 → ScCl2 + Et", "what": "Loss of Et from dichloro(ethyl)scandium as a radical, in the gas", "ligands": {"Et": "ethyl"}, "about": "Each species is calculated as one uncharged molecule in vacuum, in its lowest form found, whatever its form in a real solid, liquid or vapour. Molecules are chosen to fill series, and some have never been made.", "series": ["Loss of Et from MEtCl2 as a radical, in the gas", "Loss of X from ScCl2X as a radical, in the gas", "Loss of Et from ScEtZ2 as a radical, in the gas"], "method": {"program": "The DFT code, in Gaussian basis sets, with all electrons and scalar relativity (X2C).", "structures": "Shapes, conformers and spins were searched with the learned potential OrbMol-v2. The lowest few of each spin were then relaxed in PBE0-D3(BJ), which also gave the harmonic vibrations. That used x2c-TZVPPall on C and H, and the energies' basis on other atoms.", "energies": "Single points on those structures, each with a search for lower electronic states, in x2c-TZVPPall (quadruple zeta from K on) with added diffuse functions, and with no counterpoise correction. Open shells are unrestricted, and so is a singlet where that lowers it. Each species has the spin that is lowest in ωB97M-V, which is the main method. ωB97M(2) is a double hybrid. Its second-order term can fail badly for a partly filled d shell, above all in the first row.", "CCSD(T)": "On restricted Hartree–Fock orbitals, in x2c-TZVPPall, plus MP2's change on going to x2c-QZVPPall with added diffuse functions. Hf to Hg instead have cc-pwCVTZ-PP and cc-pwCVQZ-PP, with core potentials. The valence is correlated, with any shells just under it, and the rest is frozen. It isn't extrapolated to a complete basis.", "thermal_terms": "An ideal gas at 1 bar, of rigid rotors with PBE0-D3(BJ)'s unscaled harmonic vibrations. The entropy of modes under about 100 cm⁻¹ is damped by Grimme's formula. Only one conformer counts, so entropies and free energies of floppy molecules are rough. All the methods share these terms, and the spin–orbit shift.", "charges_and_bond_orders": "Intrinsic charges and spin populations come from the DFT code's own form of intrinsic atomic orbitals, and bond orders are Wiberg–Mayer indices in similar orbitals.", "spin_orbit_coupling": "Only degenerate radicals' first-order lowering is counted, from their PBE0 orbitals, or for a free atom from the DFT code's built-in PBE atom."}, "check_against_measurements": "This reaction counts as unchecked, as the check had too few cases like it. On 30 measured transition metals' bond enthalpies (nearly all to F, Cl or methyl, and none of them to Zr or Hf), ωB97M-V is off by a mean of 18 kJ/mol (4.8%), and passes the marks that were set beforehand.", "check_of_the_search": "Of 139 random reactions that were searched again, with 2.5 times the effort and other random starts, 0 of 263 species and 2 of 32 saddles came out over 4 kJ/mol lower. The largest fall in a barrier was 41 kJ/mol (13%). The reaction enthalpies moved by a mean of 0.1 kJ/mol (0.04%). That leaves out 1 whose repeat hadn't ended.", "products_less_reactants": {"enthalpy_at_298_K_kJ_per_mol": {"ωB97M-V": 273.8, "PBE0-D3(BJ)": 269.9, "r²SCAN-D4": 264.9, "ωB97M(2)": 279.1, "CCSD(T)": 289.4}, "agreement": "The 5 values agree on its sign. They span 24 kJ/mol, or 9% of ωB97M-V's.", "its_parts_kJ_per_mol": {"ωB97M-V electronic energy": 281.4, "spin–orbit shift": 0.0, "PBE0-D3(BJ) zero-point energy": -9.8, "heating to 298 K": 2.2}, "PBE0-D3(BJ)_entropy_at_298_K_J_per_mol_K": 173, "ωB97M-V_Gibbs_energy_at_1_bar_kJ_per_mol": {"298 K": 222, "500 K": 186, "700 K": 149}, "D3(BJ)_dispersion's_part_of_PBE0's_value_kJ_per_mol": 10.7}, "the_broken_bond_in_PBE0-D3(BJ)": {"ligand": "Et", "distances_Å": {"Sc–C": 2.119}, "bond_order": 0.8, "relaxed_force_constant_N_per_m": 193, "ligand's_intrinsic_charge_e": -0.32, "ligand's_Bader_charge_e": -0.49, "electronic_energy_to_part_the_unrelaxed_fragments_kJ_per_mol": 311, "their_relaxation_afterwards_kJ_per_mol": {"the rest": -1, "the ligand": -32}}, "ceilings_on_the_rate": {"method": "A rough ceiling, as no path was searched: the equilibrium constant, times the rate at which the two products would rejoin if every collision of hard spheres 5 Å across did so, and at most kT/h. A barrier to rejoining, a change of spin or the need to line up makes the real rate lower, perhaps by powers of ten. It's the forward rate alone, in the high-pressure limit, so a small molecule at a reactor's pressure can be far slower, and a surface far faster. The rates aren't checked against measurements, and an error of 10 kJ/mol changes one 8-fold at 300 °C. The methods share their entropies, whose error can be tenfold too, and isn't in the spread.", "200 °C": {"log10_of_the_rate_per_s": {"ωB97M-V": -11.1, "PBE0-D3(BJ)": -10.7, "r²SCAN-D4": -10.2, "ωB97M(2)": -11.7, "CCSD(T)": -12.9}, "spread_across_methods_in_powers_of_ten": 2.7, "in_ωB97M-V": {"set_by": "the products' parting", "ΔH_kJ_per_mol": 272, "log10_of_the_prefactor_of_exp(−ΔH/RT)_per_s": 18.9}}, "300 °C": {"log10_of_the_rate_per_s": {"ωB97M-V": -5.8, "PBE0-D3(BJ)": -5.5, "r²SCAN-D4": -5.0, "ωB97M(2)": -6.3, "CCSD(T)": -7.3}, "spread_across_methods_in_powers_of_ten": 2.2, "in_ωB97M-V": {"set_by": "the products' parting", "ΔH_kJ_per_mol": 271, "log10_of_the_prefactor_of_exp(−ΔH/RT)_per_s": 18.9}}, "400 °C": {"log10_of_the_rate_per_s": {"ωB97M-V": -2.1, "PBE0-D3(BJ)": -1.9, "r²SCAN-D4": -1.5, "ωB97M(2)": -2.6, "CCSD(T)": -3.4}, "spread_across_methods_in_powers_of_ten": 1.9, "in_ωB97M-V": {"set_by": "the products' parting", "ΔH_kJ_per_mol": 270, "log10_of_the_prefactor_of_exp(−ΔH/RT)_per_s": 18.8}}}, "species": [{"species": "ScEtCl2", "name": "dichloro(ethyl)scandium", "formula": "C2H5Cl2Sc", "spin": "singlet", "starts_relaxed": {"by the learned potential": 24, "by DFT, until clearly higher": 1}, "in_PBE0-D3(BJ)": {"bonds_to_the_centre": [{"ligand": "Et", "count": 1, "distances_Å": {"Sc–C": 2.119}, "bond_order": 0.8, "relaxed_force_constant_N_per_m": 193, "ligand's_intrinsic_charge_e": -0.32}, {"ligand": "Cl", "count": 2, "distances_Å": {"Sc–Cl": 2.303}, "bond_order": 0.86, "relaxed_force_constant_N_per_m": 196, "ligand's_intrinsic_charge_e": -0.49}], "angles_degrees": {"C–Sc–Cl": [115, 116], "Cl–Sc–Cl": [129]}, "centre's_charge_e": {"intrinsic": 1.3, "Bader": 1.92}, "dipole_moment_D": 3.04, "highest_filled_level_eV": -7.3, "orbital_gap_eV": 5.12, "zero_point_energy_kJ_per_mol": 170.9, "entropy_at_298_K_J_per_mol_K": 382, "strongest_harmonic_infrared_bands_[cm⁻¹,km/mol]": [[377, 53], [409, 51], [511, 140], [546, 78], [2623, 110]], "atoms_Å": "Sc 0.000 0.000 0.000; C -2.407 0.534 0.449; C -1.635 -0.493 1.255; H -2.728 1.399 1.029; H -3.261 0.126 -0.090; H -1.817 1.022 -0.393; H -2.032 -1.502 1.147; H -1.546 -0.227 2.307; Cl 0.249 -1.334 -1.862; Cl 1.391 1.657 0.789"}}, {"species": "ScCl2", "name": "scandium dichloride", "formula": "Cl2Sc", "spin": "doublet", "⟨S²⟩_in_ωB97M-V": 0.751, "starts_relaxed": {"by the learned potential": 8, "by DFT, until clearly higher": 3}, "in_PBE0-D3(BJ)": {"bonds_to_the_centre": [{"ligand": "Cl", "count": 2, "distances_Å": {"Sc–Cl": 2.284}, "bond_order": 0.89, "relaxed_force_constant_N_per_m": 189, "ligand's_intrinsic_charge_e": -0.49}], "angles_degrees": {"Cl–Sc–Cl": [135]}, "centre's_charge_e": {"intrinsic": 0.98, "Bader": 1.46}, "centre's_intrinsic_spin_population": 1.03, "dipole_moment_D": 3.52, "highest_filled_level_eV": -5.46, "orbital_gap_eV": 2.85, "zero_point_energy_kJ_per_mol": 5.2, "entropy_at_298_K_J_per_mol_K": 300, "strongest_harmonic_infrared_bands_[cm⁻¹,km/mol]": [[350, 75], [462, 177]], "atoms_Å": "Sc 0.000 0.000 0.000; Cl 2.242 -0.283 -0.335; Cl -1.872 -0.150 -1.300"}}, {"species": "Et", "name": "ethyl radical", "formula": "C2H5", "smiles": "[CH2]C", "spin": "doublet", "⟨S²⟩_in_ωB97M-V": 0.753}], "run_times": ["search over shapes, conformers and spins, with the learned potential OrbMol-v2, 3 runs (3 to 10 atoms): 13 to 36 s each on 4 vCPUs (AMD EPYC, Intel Xeon).", "PBE0-D3(BJ) relaxations and vibrations, in the DFT code, 3 runs (3 to 10 atoms): 20 to 293 s each on 4 vCPUs (AMD EPYC).", "single points in four functionals, with PBE0's charges and bond orders, in the DFT code, 3 runs (3 to 10 atoms): 19 to 143 s each on 4 vCPUs (AMD EPYC).", "CCSD(T) in a triple-zeta basis, and MP2 in a quadruple-zeta one, in the DFT code (10 atoms): 45 s on 16 vCPUs (AMD EPYC).", "CCSD(T) in a triple-zeta basis, and MP2 in a quadruple-zeta one, in the DFT code, 2 runs (3 to 7 atoms): 9 to 61 s each on 4 vCPUs (AMD EPYC).", "PBE0-D3(BJ) single points of the two unrelaxed fragments, in the DFT code (3 atoms): 13 s on 4 vCPUs (AMD EPYC)."]}